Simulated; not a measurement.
{"film": "amorphous In–Zn oxide (In:Zn = 2:1)", "defect": "one added H", "method": "Plane-wave PAW DFT in VASP 6.6.1, with the potentials In_d, Ga_d_GW, Zn, O and H, at 450 eV, in a periodic amorphous cell of about 72 metal atoms, made self-consistent at the one k-point (¼, ¼, ¼). Each run begins with a rough one in PBEsol, which in a charged cell gives a BRMIX warning, as it starts from neutral atoms. Every run is a single point at a structure that r²SCAN relaxed in our DFT code, in a cell that a learned potential had quenched. A defect's structure is a minimum from a search about one site. It needn't be the lowest there, nor its charge the stable one. The cell has one defect for about 100 O, and a uniform background cancels any charge. Its O are matched to the perfect film's by the least movement, which also names any vacant site, and a distance from the defect is from the nearest of that site and its H. The O K edge is the absorption of X-rays by one O's 1s electron, in the dipole approximation, as the mean of three polarisations. The cell is made self-consistent, without spin, with a whole 1s electron or half of one taken from that O and from the cell, in the meta-GGA r²SCAN or LAK. With that density held, the empty levels are found at four special k-points. A line's energy is its level, plus the cost in total energy of the whole hole in the same functional, plus one constant for each method, which puts crystalline ZnO's highest peak at 537.6 eV, the median of seven published spectra, which span 1.1 eV. Lines are Gaussians, 1 eV wide at half height, and there are no vibrations or excitations of a second electron. Everything is for 528 to 548 eV. The edge is where the cross-section first reaches 0.25 Mb, the mean energy is weighted by it, and a peak is a maximum that stands out by 3% of the highest. An initial-state shift is the depth of r²SCAN's 1s level with no hole, less the mean in the perfect cell. For that, the levels of the half of the atoms that lie furthest from the defect are aligned with the perfect cell's. The O is the hydroxyl's, or at a vacancy the one within 4 Å whose level the vacancy changes most, up or down. It's compared with the O at the same site of the perfect film. A film's spectrum would be the mean over all its O. The initial-state shifts aren't corrected for the charged defect's periodic images or background. In, Ga and Zn count as bonded to O within 2.65, 2.35 and 2.5 Å, and to H within 2.45, 2.2 and 2.25, and H to O within 1.3.", "film's_making": "The film is modelled by 8 cubic, periodic and stoichiometric cells of 168 atoms, with no surface and no hydrogen of their own. A learned potential cooled each from a melt, at 30 K/ps from 1,900 to 700 K, at no pressure. Most compositions were cooled more slowly, but those like this one then tend to crystallise. r²SCAN relaxed the cells to zero pressure, though a cube keeps a shear stress of about 1 GPa, and aged them: it put a vacancy (neutral, and +2) or a proton at each O, or a hydride beside each metal atom, relaxed, undid that and relaxed again, and kept any form that was over 0.04 eV lower with no O–O or metal–metal bond. A wider search can still find lower ones. A sputtered or ALD film isn't made so, and its structure may differ.", "known_errors": "At three sites in r²SCAN with a whole hole, a 3×3×3 mesh in place of the four k-points changed the cross-section by 1% on average, and moved the edge and peaks by at most 0.1 eV, though a faint peak can come or go. No larger cell was tried, and no second code has repeated a spectrum.", "lab_check": "Six measured peaks of crystalline β-Ga₂O₃, In₂O₃ and Mg(OH)₂ were compared with our nearest ones. On the scale that we had fixed beforehand, from the highest peaks of ZnO and MgO, r²SCAN's with a whole hole were 1.0 eV off on average, or 30% of the peaks' spacing, which misses our bar of 15%. That matched different peaks of MgO, so after seeing the spectra we set the scale here on ZnO alone. On it the miss is 0.5 eV (15%) with a whole hole in either functional, which is no fresh test. Half a hole does as well on the oxides, but gives no separate first peak in the hydroxide. The heights weren't checked, and we found no measured spectrum of a film like these or of a defect.", "series": "O K edges: added H atoms in amorphous In–Zn oxide (In:Zn = 2:1)", "cell": {"name": "cell 4, site 160", "atoms_with_no_defect": "In48 Zn24 O96", "side_Å": 13.02, "film's_density_g/cm³": 6.48}, "charge": "+1", "hydrogen_is": "a hydroxyl", "atoms_within_4_Å_of_the_defect_or_described_below,_by_their_numbers_in_this_cell,_xyz_in_Å": "H 168: 0.00 0.00 0.00; O 94: -0.59 0.35 0.70; O 165: 1.20 -0.81 -1.23; Zn 51: 2.38 -0.36 0.27; Zn 67: -0.90 2.27 0.49; In 36: -2.46 -0.74 0.45; Zn 60: -0.55 -1.42 -2.13; Zn 68: 1.22 0.55 -2.66; O 81: -1.78 -2.24 -0.95; O 76: -0.80 0.32 -2.99; O 110: 2.89 1.49 0.13; O 124: -3.14 0.60 -1.00; O 160: 2.36 -0.06 2.42; Zn 49: -2.06 1.65 -2.17; O 132: -1.05 3.11 -1.31; O 73: -1.91 -2.29 1.95; O 119: 0.45 3.18 1.62; O 102: 2.84 -2.28 0.63; In 47: 0.55 0.23 3.68; In 21: 2.00 -2.92 -1.28; O 117: 1.71 2.42 -2.56; In 38: 2.47 2.30 2.02; O 75: -1.17 1.47 3.48", "O": "atom 94", "is": "a hydroxyl's O", "neighbours_(and_how_many_O_each_metal_has)": "Zn at 1.96 Å (4 O), In at 2.18 Å (6 O); H at 0.979 Å", "from_the_defect_Å": 0.98, "in_the_perfect_film": "Zn at 1.98 Å (4 O), In at 2.20 Å (6 O), In at 2.26 Å (5 O), Zn at 2.27 Å (5 O)", "moved_from_there_Å": 0.42, "initial-state_shift_in_r²SCAN_eV": 0.64, "of_which_the_change_from_the_perfect_film_eV": 0.5, "absorption_in_the_perfect_film": {"cross-section_in_Mb_at_every_0.5_eV_from_528_eV": {"r²SCAN, whole hole": "0.00 0.00 0.00 0.00 0.01 0.04 0.10 0.23 0.46 0.75 0.92 0.95 1.10 1.19 0.99 0.84 0.77 0.71 0.73 0.76 0.67 0.52 0.41 0.37 0.35 0.35 0.32 0.31 0.30 0.29 0.29 0.32 0.34 0.33 0.33 0.32 0.29 0.29 0.31 0.34 0.37", "r²SCAN, half a hole": "0.00 0.00 0.00 0.01 0.04 0.08 0.16 0.27 0.47 0.71 0.80 0.91 1.23 1.28 1.12 1.06 1.00 0.97 1.05 1.06 0.88 0.69 0.57 0.50 0.47 0.43 0.39 0.38 0.36 0.34 0.37 0.38 0.40 0.40 0.37 0.33 0.31 0.33 0.35 0.38 0.39", "LAK, whole hole": "0.00 0.00 0.00 0.00 0.01 0.04 0.11 0.25 0.48 0.78 0.93 0.96 1.12 1.18 0.96 0.80 0.73 0.68 0.69 0.72 0.65 0.50 0.40 0.35 0.33 0.32 0.31 0.29 0.30 0.29 0.29 0.31 0.33 0.33 0.33 0.32 0.29 0.28 0.31 0.33 0.36"}, "peaks_in_eV_(and_Mb)": {"r²SCAN, whole hole": "534.4 (1.19), 537.4 (0.76), 544.1 (0.34)", "r²SCAN, half a hole": "534.3 (1.31), 537.3 (1.08), 544.2 (0.40)", "LAK, whole hole": "534.3 (1.20), 537.5 (0.72), 545.0 (0.33)"}, "edge_eV": {"r²SCAN, whole hole": 531.54, "r²SCAN, half a hole": 531.41, "LAK, whole hole": 531.51}, "mean_energy_eV": {"r²SCAN, whole hole": 537.81, "r²SCAN, half a hole": 537.91, "LAK, whole hole": 537.76}}, "absorption_with_the_defect": {"cross-section_in_Mb_at_every_0.5_eV_from_528_eV": {"r²SCAN, whole hole": "0.00 0.00 0.00 0.00 0.00 0.00 0.00 0.01 0.03 0.08 0.18 0.33 0.53 0.72 0.93 1.14 1.12 0.99 1.07 1.02 0.96 1.00 1.00 0.90 0.73 0.65 0.54 0.46 0.42 0.40 0.37 0.32 0.28 0.28 0.31 0.32 0.34 0.38 0.38 0.37 0.38", "r²SCAN, half a hole": "0.00 0.00 0.00 0.00 0.00 0.00 0.01 0.02 0.05 0.10 0.16 0.27 0.39 0.52 0.74 0.99 0.94 0.87 0.90 0.87 0.94 1.04 1.09 1.03 1.05 1.13 1.01 0.80 0.66 0.61 0.53 0.42 0.39 0.39 0.39 0.39 0.42 0.43 0.41 0.41 0.42", "LAK, whole hole": "0.00 0.00 0.00 0.00 0.00 0.00 0.00 0.01 0.03 0.07 0.17 0.31 0.51 0.70 0.90 1.15 1.20 1.01 1.05 1.07 0.95 0.95 0.96 0.90 0.73 0.63 0.54 0.44 0.40 0.38 0.37 0.33 0.28 0.27 0.30 0.32 0.33 0.37 0.38 0.37 0.37"}, "peaks_in_eV_(and_Mb)": {"r²SCAN, whole hole": "535.7 (1.17), 537.1 (1.09), 538.8 (1.00)", "r²SCAN, half a hole": "535.6 (1.01), 538.9 (1.09), 540.5 (1.13)", "LAK, whole hole": "535.8 (1.22), 537.3 (1.10)"}, "edge_eV": {"r²SCAN, whole hole": 533.28, "r²SCAN, half a hole": 533.42, "LAK, whole hole": 533.32}, "mean_energy_eV": {"r²SCAN, whole hole": 539.11, "r²SCAN, half a hole": 539.75, "LAK, whole hole": 539.09}}, "change_from_the_perfect_film_eV": {"edge": {"r²SCAN, whole hole": 1.73, "r²SCAN, half a hole": 2.01, "LAK, whole hole": 1.81}, "mean energy": {"r²SCAN, whole hole": 1.3, "r²SCAN, half a hole": 1.84, "LAK, whole hole": 1.33}}, "run_times": ["r²SCAN ground state, with core levels and field gradients, in VASP, 2 runs (168 to 169 atoms): 690 to 707 s each on 16 vCPUs (AMD EPYC).", "r²SCAN single point with a core hole, and its absorption at that density, in VASP, 2 runs (168 to 169 atoms): 1,287 to 1,965 s each on 16 vCPUs (Intel Xeon).", "r²SCAN single point with half a core hole, and its absorption at that density, in VASP, 2 runs (168 to 169 atoms): 2,694 to 4,593 s each on 16 vCPUs (AMD EPYC).", "LAK single point with a core hole, and its absorption at that density, in VASP, 2 runs (168 to 169 atoms): 1,511 to 2,709 s each on 16 vCPUs (AMD EPYC).", "LAK ground state, with core levels and field gradients, in VASP, 2 runs (168 to 169 atoms): 789 to 796 s each on 16 vCPUs (AMD EPYC, Intel Xeon)."]}